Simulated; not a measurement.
{"formula": "C5H5ClN2", "space_group": "P2_1/c", "property": "orbital make-up of the electronic states", "method": {"name": "r²SCAN+rVV10, with Löwdin's projections of the states", "program": "our DFT code", "known_error": "In our tests on 61 crystals, our DFT code and VASP agreed within 0.05 eV on a centre and 1 point on a share nine times in ten, but another choice of orbitals often changes a share by 10 to 60% of itself, and typically moves a centre by 0.1 eV, or by 0.3 for an early metal's d and 0.7 for a metal's p."}, "notes": ["Our DFT code projects the states on free atoms' orbitals, made orthogonal by Löwdin's method, and our own script averages over energy, so counts and shares are approximate.", "A shell's centre is the mean energy of the middle 80% of its filled states, over all its element's atoms, and its marks are the means around their 10% and 90% points. Its count includes its share of the bonds, so a formally empty shell has one too.", "Energies are from the valence-band top, and states are counted down to −12 eV. A shell may have gaps between its marks, so its centre is a mean and needn't be a level. Weight in a distant band can pull a mark far out, and the centre too.", "The shares of the highest filled and the lowest empty state are means over any states that are degenerate with them. Those within 0.3 eV can differ, since a flatter band nearby can outweigh that state.", "The rest of the states lies in shells that aren't named, such as most elements' outer s, or in no orbital, as between the atoms.", "The remaining notes are on the crystal's structure and ground state.", "In a crystal of molecules, the gap in r²SCAN+rVV10 was typically 35 to 45% narrower than by G₀W₀ in our tests."], "caution": "Some of these results are doubtful; see the notes after them.", "structure": {"cell": {"a": 11.05, "b": 5.149, "c": 9.64, "beta": 89.87}, "sites": [["C", "4e", 0.1497, 0.2624, 0.2693], ["C", "4e", 0.1796, 0.5788, 0.9223], ["C", "4e", 0.2694, 0.2652, 0.2266], ["C", "4e", 0.3038, 0.5808, 0.886], ["C", "4e", 0.3485, 0.0895, 0.2888], ["H", "4e", 0.0466, 0.7098, 0.0523], ["H", "4e", 0.0846, 0.1012, 0.7266], ["H", "4e", 0.1854, 0.6257, 0.5637], ["H", "4e", 0.3015, 0.0971, 0.6502], ["H", "4e", 0.4439, 0.0867, 0.2628], ["N", "4e", 0.1056, 0.0971, 0.3637], ["N", "4e", 0.1314, 0.7469, 0.0141], ["Cl", "4e", 0.4001, 0.7066, 0.4711]], "relaxed_in": "r²SCAN+rVV10", "starting_structure": "a measured one from the Crystallography Open Database"}, "values": {"filled_shells": {"C 2p": {"electrons_per_atom": 2.7, "centre_eV": -5.61, "lower_mark_eV": -10.3, "upper_mark_eV": -1.4}, "H 1s": {"electrons_per_atom": 0.6, "centre_eV": -6.87, "lower_mark_eV": -10.4, "upper_mark_eV": -4.2}, "N 2p": {"electrons_per_atom": 3.9, "centre_eV": -4.86, "lower_mark_eV": -9.8, "upper_mark_eV": -0.8}, "Cl 3p": {"electrons_per_atom": 5.1, "centre_eV": -3.94, "lower_mark_eV": -7.2, "upper_mark_eV": -1.9}}, "shares_within_0.3_eV_of_the_valence_band_top_percent": {"C 2p": 50, "N 2p": 41, "Cl 3p": 7, "the rest": 2}, "shares_within_0.3_eV_of_the_conduction_band_bottom_percent": {"C 2p": 70, "N 2p": 20, "Cl 3p": 2, "H 1s": 1, "the rest": 8}, "shares_of_the_highest_filled_state_percent": {"C 2p": 49, "N 2p": 40, "Cl 3p": 10, "the rest": 2}, "shares_of_the_lowest_empty_state_percent": {"C 2p": 70, "N 2p": 19, "Cl 3p": 1, "H 1s": 1, "the rest": 9}}, "ground_state": {"method": "r²SCAN+rVV10", "program": "our DFT code", "energy_above_hull_meV_per_atom": 277, "magnetic_order": "none"}, "notes_on_the_results": {"notes": ["What a shell has below the lowest energy that is counted, as in the 2s bands of N, O and F, is left out, so its count can be short. That limit may run through a band here, so the marks and centres of C 2p and H 1s may depend on it.", "The remaining notes are on the crystal's structure and ground state.", "Its volume ends 8% smaller than in the measured structure from which it began. The calculation leaves out thermal and zero-point expansion."]}, "run_times": {"this_property": ["Our DFT code, r²SCAN+rVV10 single point with density of states (52 atoms, 45 k-points, 330-point k-mesh for the density of states): 59 s on 16 vCPUs (AMD EPYC)."]}}